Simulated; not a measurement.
{"material": "amorphous Ge₂₇As₂₂Se₅₁", "nominal_atomic_percent": {"As": 22.0, "Ge": 27.0, "Se": 51.0}, "how_its_cells_were_made": "A learned potential (a NEP) cooled 6 melts of about 100 atoms (starting temperature 1200 K) at 0.7 K/ps, under 0.3 GPa, and another, PET-MAD, annealed them. VASP, in r²SCAN+rVV10 without spin, then relaxed each glass's atoms and volume at 0 K. The melts were cooled under a load, which was chosen to bring six trial glasses near their measured densities. So fast a quench leaves more disorder than a real glass has, and the composition may really crystallise or unmix.", "cell": "Number 4 of 6. One cell's values scatter about the glass's.", "atoms_in_the_cell": {"As": 22, "Ge": 27, "Se": 51}, "structure": {"method": "A learned potential's quench, last relaxed in r²SCAN+rVV10 by our DFT code.", "cubic_cell_side_angstrom": 14.154, "positions_angstrom": {"As": [[1.78, 11.23, 13.1], [0.07, 1.02, 12.94], [2.22, 9.42, 0.63], [8.72, 2.73, 13.84], [13.86, 11.73, 0.34], [8.62, 8.58, 5.05], [11.82, 0.69, 13.33], [7.88, 10.16, 6.82], [4.86, 1.3, 2.09], [1.28, 1.65, 5.76], [6.24, 5.56, 2.17], [9.22, 9.59, 13.13], [11.64, 9.12, 10.37], [9.32, 10.2, 10.66], [9.36, 4.97, 0.51], [3.6, 12.53, 0.05], [7.15, 5.89, 14.0], [6.8, 12.84, 0.39], [4.07, 13.73, 12.07], [6.44, 3.61, 13.18], [4.16, 8.23, 13.86], [12.22, 12.46, 12.75]], "Ge": [[5.16, 10.12, 5.4], [0.64, 7.64, 10.86], [13.21, 9.7, 7.61], [5.2, 3.55, 1.13], [12.13, 9.12, 1.95], [4.87, 1.88, 4.5], [2.86, 0.65, 0.77], [11.27, 1.31, 6.46], [2.4, 10.4, 6.79], [3.72, 7.09, 9.72], [9.95, 2.65, 3.51], [8.84, 9.52, 2.66], [7.02, 10.61, 13.41], [12.99, 3.09, 10.8], [7.63, 3.02, 6.47], [4.49, 4.59, 7.25], [13.32, 3.79, 4.17], [4.03, 6.46, 1.49], [10.31, 11.59, 14.06], [10.07, 5.33, 10.8], [0.6, 7.01, 2.96], [2.14, 4.02, 9.32], [7.14, 12.75, 10.66], [0.71, 7.9, 13.52], [8.2, 13.52, 7.03], [13.83, 12.85, 6.46], [7.02, 5.88, 9.84]], "Se": [[3.04, 10.73, 4.51], [2.88, 6.95, 3.54], [9.63, 11.49, 7.61], [3.51, 0.68, 5.95], [13.21, 10.85, 9.69], [2.16, 5.53, 11.17], [12.61, 3.28, 6.37], [9.05, 13.43, 0.77], [9.49, 12.62, 10.96], [4.38, 3.13, 9.13], [9.22, 4.27, 5.01], [1.43, 3.07, 3.82], [5.01, 4.22, 4.94], [12.68, 10.98, 5.69], [9.4, 1.64, 7.87], [6.28, 8.14, 4.56], [11.45, 8.23, 8.11], [7.04, 1.08, 4.94], [12.91, 9.5, 13.77], [6.29, 6.15, 7.58], [8.24, 3.86, 10.47], [6.77, 11.85, 5.3], [11.91, 3.31, 2.3], [5.59, 6.89, 11.36], [2.15, 5.08, 7.18], [11.3, 1.42, 11.07], [14.1, 6.16, 0.86], [8.12, 2.22, 1.99], [5.86, 10.82, 11.32], [2.61, 9.07, 10.7], [6.46, 0.11, 12.54], [9.02, 7.21, 9.79], [10.47, 7.56, 2.24], [6.31, 13.72, 8.75], [12.4, 14.0, 7.94], [1.01, 8.5, 7.08], [14.08, 9.26, 3.25], [12.09, 4.91, 9.59], [1.53, 12.35, 7.87], [10.52, 0.47, 4.38], [10.99, 11.18, 2.28], [3.08, 4.49, 0.53], [3.26, 1.73, 12.8], [0.23, 13.99, 4.5], [5.88, 9.37, 0.98], [4.5, 9.82, 7.69], [0.48, 0.7, 1.13], [0.61, 2.21, 9.42], [13.37, 6.11, 4.64], [13.93, 3.43, 12.94], [10.87, 5.79, 12.97]]}}, "density": {"method": "The volume that VASP's r²SCAN+rVV10 gave after the learned potential's quench.", "known_error": "It was about 4% under the measured density in 32 chalcogenide glasses and films.", "g_per_cm3": 4.47}, "thermal_conductivity": {"method": "Calculated by the harmonic theory of Allen and Feldman, in r²SCAN+rVV10 without spin, by our plane-wave PAW DFT code. That relaxed the cell's atoms again at its volume, to 0.003 eV/Å, and found its force constants by perturbation theory, at 300 eV and Γ. They were interpolated to 4×4×4 wavevectors, with the long-ranged forces of the Born charges. A mode's diffusivity sums its couplings to the others by the heat flux, and we gave that sum's delta function a Gaussian's standard deviation of 0.43 meV, which is four spacings of the lower half of the modes. The modes have Bose–Einstein statistics, and the structure is frozen at every temperature. Anharmonicity, the long free paths of sound waves, any electrons' heat and a film's interfaces are left out.", "known_error": "It usually reads low, and it failed its check on changes. For about 35 chalcogenide glasses and films at room temperature, it gave a median of about 0.75 of the measured value, and 0.6 to 1.15 for eight in ten. Most bulk selenides read about 0.7, as did Ge₂Sb₂Te₅, the best-measured film, while one laboratory's films and two Te-rich glasses mostly read high. It followed the changes among bulk Ge–Ga–Se glasses, but among like tellurides it did worse than assuming none. Other temperatures are unchecked, and many such glasses soften or crystallise below 600 K.", "at_300_k_w_per_m_k": 0.172, "along_x_y_and_z_at_300_k_w_per_m_k": [0.238, 0.148, 0.129], "by_temperature_w_per_m_k": {"100 K": 0.151, "150 K": 0.163, "200 K": 0.168, "250 K": 0.17, "300 K": 0.172, "400 K": 0.173, "500 K": 0.174, "600 K": 0.174}}, "dielectric_response": {"method": "Perturbation theory in r²SCAN+rVV10 by our DFT code, on one shifted k-point, with the ions' part from the harmonic modes at Γ. One soft mode can dominate that part in a cell.", "known_error": "These weren't checked against measurements, and defect levels in a quenched cell's gap can inflate them. In 99 chalcogenide cells the electronic constant was a median 6% above that of a method in VASP, and the static one 9%.", "electronic_dielectric_constant": 8.45, "static_dielectric_constant": 11.7, "mean_born_charges_e": {"As": 0.43, "Ge": 2.29, "Se": -1.4}}, "run_times": ["r²SCAN+rVV10 relaxation, perturbation theory with a field and Allen–Feldman sums in our DFT code (100 atoms): 1,082 s on 16 vCPUs (AMD EPYC)."]}